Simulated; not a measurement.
{"film": "amorphous In–Ga–Sn oxide (In:Ga:Sn = 1:1:1)", "defect": "an oxygen vacancy", "series": "Oxygen vacancies in amorphous In–Ga–Sn oxide (In:Ga:Sn = 1:1:1), from site to site", "method": "Plane-wave PAW DFT in our DFT code, at the one k-point (¼, ¼, ¼) and at the film's own fixed lattice. r²SCAN found the structures, with the middle of a smooth cutoff at 330 eV in the searches and then at 540 eV. HSE06, DD-PBE0 and HISS are single points at those structures, at 510 eV. DD-PBE0 has 1/ε∞ = 0.269 of exact exchange, by the film's calculated ε∞, and HISS is a double range-separated hybrid. An even number of electrons was relaxed without spin, and then tested for a lower magnetic state in r²SCAN, but in the hybrids only at saddles with a narrow gap. \"HSE06, relaxed\" is no single point, but has each structure converged again in HSE06. At each charge DFT relaxed starting structures about the site, and for a full shell that stayed there a learned potential proposed more. The lowest form at the site was taken, which needn't be the lowest in the cell. Where hops were searched, it then settled, step by step, into any lower minimum that it reaches with its electrons kept, either over less than 0.2 eV or, if that minimum is no hop away, by a way no higher than its lowest hop. Values are for the settled form unless they say otherwise. A vacancy lies at that O site of the perfect film which is left over when all O are matched to those by the least movement, so it can move while trapped electrons stay on some of the same metals. An ionised one often settles at another site, and its main level then includes that move. Annealing, which wasn't done, would let an ionised one find lower sites and the glass close up further about it, and so raise its levels. Where no other start held two electrons, some moved metals or an O by 1 to 3 Å to make room for them, and how fast such a form arises is unknown. A formation energy has the Fermi level at the conduction edge, counts O from ½O₂ and H from ½H₂ at rest, and has Kumagai and Oba's correction for a charge's images. A level (q/q′) is the Fermi level at which those charges tie. Levels are counted from the same method's conduction edge in the perfect cell, with its atoms at rest, so a negative one is in the gap and a positive one in the band. That edge is at Γ, from a 2×2×2 mesh. Electrons that spread over more than a quarter of the atoms are the band's, and give no value. Atoms' shares and charges, lengths and harmonic wavenumbers are r²SCAN's. A free energy adds the ideal gas and three modes for each atom that comes or goes, and no other change in the film's vibrations or edges. To see whether the glass itself had relaxed, each full shell's form was undone, with any missing O put back in the best of up to 25 holes. A form one hop away wasn't, and may include such a gain. It's the end of one of the lowest few hops, and others may end lower. A metal counts as bonded to O and to H within 2.65 and 2.45 Å for In, 2.35 and 2.2 Å for Ga and 2.6 and 2.35 Å for Sn. A bond to O is broken or made if it passes that by 0.15 Å on both sides. Coordinates are in Å from the O, the vacant site, the H or the middle of two H.", "film's_making": "The film is modelled by 6 cubic and periodic cells of 152 atoms, with no surface and no hydrogen of their own. They're fully oxidised (In at +3, Ga at +3, Sn at +4), so no cation dopes them, and they have no carriers. A learned potential cooled each from a melt, at 30 K/ps from 1,900 to 700 K, at no pressure. Its cations began mixed at random, and cells so small can't show whether they would separate. r²SCAN relaxed the cells to zero pressure, though a cube keeps a shear stress, mostly of 1 to 2 GPa, and aged them: it put a vacancy (neutral, and +2) or a proton at each O, or a hydride beside each metal atom, relaxed, undid that and relaxed again, and kept forms that were over 0.04 eV lower with no O–O or metal–metal bond. A wider search can still find lower ones. A sputtered or ALD film isn't made so, and its structure may differ.", "known_errors": "A random sample of defects was repeated, across some tens of amorphous oxides of In or Sn with various other cations. At the same structures, 34 r²SCAN levels differed in VASP by 0.03 eV, and 70 formation energies by 0.05 (root mean squares; 2 and 4% of the gap). From each method's conduction edge, 136 levels lay on average 0.53 eV higher in r²SCAN than in the RPA with G₀W₀'s edge, and 0.38 higher in HSE06 (20 and 14% of G₀W₀'s gap). DD-PBE0's and HISS's differed from the RPA's by 2 and 4% of it (root mean squares), though their gaps are 19 and 23% wider. None of those was a one-electron level, or that of a hydroxyl's own search. The following tests are of the same methods in amorphous In–Ga–Zn oxides, and not in this film. At 34 sites r²SCAN's search was repeated with twice the effort and another seed. Of their 60 forms, 49 kept their energy within 0.05 eV. Seven came out lower, by up to 0.4 eV (about 30% of r²SCAN's gap), and four higher, by up to 0.75. Forms in five compositions were relaxed again in cells eight times as large, in r²SCAN at the lower cutoff and with no new search. Some bare vacancies then gave their electrons to the band, and fell by 0.4 to 1.5 eV (30% of r²SCAN's gap or more), so the small cell can hold forms that a film wouldn't. They were all three neutral ones whose filled level lay within 0.3 eV of the conduction edge, three of 13 from there to 0.7, and seven of nine at +1 within 0.6, but none of 13 deeper forms. With electrons kept at the defect, 39 levels moved by 0.05 eV (root mean square; 4% of that gap), and 81 formation energies by 0.06, but 20 others, in which more than five atoms move over 0.5 Å, by 0.18 (15%). Where the ionised vacancy barely stays at its site, how far it settles depends on the search. ", "lab_check": "Nothing that this method gives for defects in this film has been checked against measurements. Against six measured amorphous oxides with Sn or Mg, HSE06's gaps were on average 31% too narrow, and HISS's and DD-PBE0's 12 and 15% off (root mean squares). What follows is of the same method in oxides of In, Ga and Zn alone. We found no measured thermodynamic level or formation energy of this defect in an amorphous film, so those and their trends with composition are unchecked. In crystalline ZnO, each method makes the vacancy deep, with no stable +1 charge, as is observed. Its filled level's depth there was 32% (1.0 eV) less than its absorption peak's energy in HSE06, which misses our bar of 0.8 eV, and 9 to 11% less in DD-PBE0 and HISS. With no bar set, 53 neutral vacancies' filled levels in amorphous InGaZnO₄ were compared with the mean optical depths of states in two sorts of transistor, which were put down to vacancies only by comparison with DFT. On average HSE06's were 17 and 31% too shallow, DD-PBE0's 36 and 13% too deep, and HISS's within 15%. HSE06's gap of amorphous InGaZnO₄ is 21% under measured ones, and DD-PBE0's and HISS's are 8 to 9% over.", "cell": {"atoms": "In19 Ga19 Sn19 O95", "side_Å": 12.55, "film's_density_g/cm³": 6.24}, "site": "cell 2, site 73 (InGaSn), an O that was chosen at random, apart from its cell's others, but its defect then led to a lower form of the cell, in which it needn't be a typical one", "that_O_in_the_perfect_film": {"its_metals_(and_how_many_O_each_has)": "Ga at 1.85 Å (4 O), Sn at 2.04 Å (5 O), In at 2.13 Å (6 O)", "Bader_charge_e": -1.3, "electron's_potential_energy_over_the_mean_at_O_eV": 0.19}, "cell's_gap_eV": {"r²SCAN": 1.42, "HSE06": 2.47, "DD-PBE0": 3.36, "HISS": 3.46, "HSE06, relaxed": 2.56}, "calculated_static_permittivity_in_the_correction": 13.7, "charges": [{"charge": "+2", "starting_structures": "29, of which 3 went to another place or bonding", "film's_change": {"furthest_move": "Ga by 1.42 Å", "move_over_0.5_Å": "1 Ga, 2 O and 1 Sn", "bonds_broken": "1 In–O and 1 Sn–O", "bonds_made": "1 In–O, 1 Ga–O and 2 Sn–O"}, "of_which_the_images'_correction_in_r²SCAN_eV": 0.34}, {"charge": "+1", "starting_structures": "8, of which 6 gave electrons to the conduction band", "trapped_electrons": {"of_the_highest_filled_level": "Sn with 5 O has 37% (and gains 0.54 e)"}, "film's_change": {"furthest_move": "O by 1.91 Å", "move_over_0.5_Å": "11 O, 4 Ga, 3 In and 3 Sn", "bonds_broken": "6 In–O, 2 Ga–O and 2 Sn–O", "bonds_made": "6 In–O, 3 Ga–O and 4 Sn–O"}, "trapped_electrons'_Kohn–Sham_level_eV": {"r²SCAN": -0.67, "HSE06": -1.25, "DD-PBE0": -2.07, "HISS": -1.9, "HSE06, relaxed": -1.19}, "of_which_the_images'_correction_in_r²SCAN_eV": 0.08}, {"charge": "0", "starting_structures": "29, of which 6 gave electrons to the conduction band", "trapped_electrons": {"of_the_highest_filled_level": "Sn with 3 O has 28% (and gains 1.03 e), In with 5 O has 5% (and gains 0.15 e)", "closest_of_those_metals": "Sn–In at 3.01 Å, against 3.53 in the perfect film"}, "film's_change": {"furthest_move": "O by 1.93 Å", "move_over_0.5_Å": "9 O, 4 Ga, 3 In and 2 Sn", "bonds_broken": "4 In–O, 1 Ga–O and 2 Sn–O", "bonds_made": "6 In–O, 3 Ga–O and 2 Sn–O"}, "trapped_electrons'_Kohn–Sham_level_eV": {"r²SCAN": -1.25, "HSE06": -1.93, "DD-PBE0": -2.76, "HISS": -2.61}}], "those_methods_agree_on_it": false, "notes": ["Adding this defect and undoing it lowered the cell by 0.06 eV in r²SCAN, so the search began again from the lower cell, in which the chosen O may have moved, and all values are counted from that.", "At charge 0, relaxing in HSE06 led to another structure, with a move of 0.9 Å, so that has no value.", "At charge 0, the film doesn't go back once the defect is undone, but in r²SCAN stays 0.06 eV over where it began."], "note_on_the_runs": "A run of rough relaxations has up to four, with the time of all and the steps of the longest.", "run_times": ["rough r²SCAN relaxations of a search, in our DFT code, 85 runs (151 to 152 atoms): 53 to 2,268 s each on 4 vCPUs (AMD EPYC, AMD EPYC 9755, Intel Xeon).", "relaxations with a learned potential, and not DFT, 4 runs (151 atoms): 3 to 7 s each on one shared H100.", "r²SCAN relaxation and single point, in our DFT code, 7 runs (151 to 152 atoms): 161 to 920 s each on 8 vCPUs (AMD EPYC, AMD EPYC 9755, Intel Xeon).", "single points in HSE06, DD-PBE0, HISS, with the search for lower states, in our DFT code, 4 runs (151 to 152 atoms): 36 to 121 s each on one H100.", "HSE06 relaxation and single point, in our DFT code, 4 runs (151 to 152 atoms): 22 to 64 s each on one H100.", "the molecule O₂ in each method, in our DFT code (2 atoms): 188 s on 8 vCPUs (Intel Xeon).", "r²SCAN force constants by finite differences, in our DFT code (152 atoms): 206 s on 8 vCPUs (AMD EPYC 9755).", "single points in r²SCAN, HSE06, DD-PBE0, HISS, with the search for lower states, in our DFT code (152 atoms): 101 s on one H100.", "single points in HSE06, with the search for lower states, in our DFT code (152 atoms): 34 s on one H100."]}